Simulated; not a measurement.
{"formula": "Cu4In", "space_group": "Imma", "property": "optical response and colour of a metal", "method": {"name": "r²SCAN", "program": "dft", "known_error": "In our tests on 21 metals, its reflectance near 633 nm missed the measured one by 4 percentage points in the median, but by 19 to 28 in copper, TiN and AuAl₂, and in an earlier test by 38 in VN."}, "notes": ["The spectrum is that of independent particles, without local fields or spin–orbit coupling. The free electrons' damping isn't calculated, but taken as 0.1 eV. The transitions between bands are smeared by 0.1 eV, and their lifetimes, which would smooth peaks and dips, are left out.", "A reflectance is a flat surface's at normal incidence, and the colour is that of its mirror reflection in daylight. They and ε are means over polarisations. The film is free-standing and has that mean ε, and the sunlight is AM1.5G. The sphere is far smaller than the wavelength, and a value for a range is a mean over photon energy.", "r²SCAN puts the filled d bands of Cu too high, so any transitions from them begin too low, in a true metal by some tenths of an eV.", "The lowest plasmon is taken as the first energy at which ε₁ rises through zero with an ε₂ under 2, or under 5 if that zero is sharp. The strongest peak of energy loss can lie far higher. Over 8 eV ε₁ often grazes zero, so the plasmon can be many eV wide, and another zero could have counted. Its energy hasn't been tested against measurement."], "structure": {"cell": {"a": 4.064, "b": 5.287, "c": 12.509}, "sites": [["Cu", "4a", 0, 0, 0], ["Cu", "4e", 0, 0.25, 0.3848], ["Cu", "8h", 0, 0.0193, 0.1967], ["In", "4e", 0, 0.25, 0.6069]], "relaxed_in": "r²SCAN", "starting_structure": "a calculated one from the Alexandria database"}, "values": {"unscreened_plasma_energy_of_free_electrons_eV": 7.53, "least_unscreened_plasma_energy_over_polarisations_eV": 6.66, "polarisation_of_plasmon_and_onset": "along a", "lowest_plasmon_eV": 12.71, "interband_onset_eV": null, "reflectance_percent": {"450 nm": 51, "550 nm": 61, "633 nm": 72, "650 nm": 76}, "permittivity_at_633_nm": {"ε1": -10, "ε2": 6.9}, "interband_ε2": {"0.5 eV": 71, "0.75 eV": 32, "1 eV": 21, "1.25 eV": 11, "1.5 eV": 6.2, "2 eV": 6.6, "3 eV": 10, "5 eV": 6.2}, "plasmonic_quality_−ε1/ε2_at_633_nm": 1.5, "colour_CIELAB": {"L*": 83, "a*": 3, "b*": 10, "C*": 10}, "sunlight_absorbed_by_an_opaque_piece_percent": 23, "daylight_through_a_10_nm_film_percent": 39, "width_of_hyperbolic_range_eV": 0.0, "absorption_of_a_small_sphere_in_water_um2_per_um3": {"400 to 700 nm": 25, "700 to 1350 nm": 1.9}, "mean_interband_ε2_from_800_to_2500_nm": 24}, "ground_state": {"method": "r²SCAN", "program": "dft", "energy_above_hull_meV_per_atom": 42, "magnetic_order": "none"}, "notes_on_the_results": {"notes": ["The free electrons' plasma energy is 7.53 eV (8.1 along a, 7.7 along b and 6.7 along c). The plasmon is given for light polarised along a, where the crystal conducts best. With the transitions between bands, the lowest plasmon lies at 12.71 eV, where that polarisation's ε₁ rises through zero and ε₂, with the free electrons' part, is 1.2.", "Up to 8 eV, the mean ε₂ of the transitions between bands has a local peak of 10 at 2.9 eV. For light polarised along a, the ε₂ of the transitions between bands is already over 1 at 0.3 eV, the lowest energy that is looked at, so no onset is given. A clear window, in which it stays under 1 just above the plasmon, is looked for only where the plasmon lies under 5 eV.", "At 633 nm, by axis, ε is −9.7 + 7.0i along a, −6.7 + 8.2i along b and −14 + 5.5i along c. Depending on the polarisation, it reflects 72% along a, 61% along b and 83% along c, a contrast of 22 points.", "The absorption of a small sphere of it in water has no strong, clear peak between 0.5 and 5 eV, but rises to 84 μm² per μm³ by 5 eV. The sphere's plasmon needs ε₁ near −3.5 and a small ε₂."]}, "run_times": {"this_property": ["r²SCAN single point with independent-particle optics (10 atoms, 480 k-points, 240-point k-mesh for the optics, 134 bands, k·p interpolation between the k-points): 3.5 min on 4 vCPUs (Intel Xeon)."]}}